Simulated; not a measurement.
{"formula": "K6Yb3P5S20", "space_group": "C2/c", "property": "a calculation that gave no result", "of": "relaxed structure and ground state", "method": {"name": "vdW-DF3-opt2", "program": "VASP 6.6.1", "in_general": "The crystal is relaxed with density functional theory in VASP, a plane-wave PAW code, using vdW-DF3-opt2, a nonlocal van der Waals functional, with spin. DFT starts from a learned potential's guess (PET-MAD or PET-OMat) where that lies near the starting structure, and from the starting structure too where the guess goes far. A few collinear magnetic orders are tried wherever a moment survives, and the relaxation keeps the starting symmetry unless such an order lowers it. All this is at 0 K, for perfectly ordered crystals, without zero-point energy, spin–orbit coupling or a Hubbard U. VASP gives the energies, forces and stresses, and our own optimiser moves the atoms and the cell, with the stress corrected for the finite cutoff."}, "notes": ["Its times may leave out other runs that it had begun."], "structure": {"relaxed_in": null, "starting_structure": "a measured one from the Crystallography Open Database", "before_relaxation": {"space_group": "C2/c", "cell": {"a": 27.12, "b": 12.551, "c": 25.193, "beta": 118.94}, "sites": [["K", "8f", 0.0308, 0.1786, 0.0217], ["K", "8f", 0.0686, 0.2107, 0.2303], ["K", "8f", 0.0722, 0.2054, 0.732], ["K", "8f", 0.1682, 0.3326, 0.577], ["K", "8f", 0.1779, 0.4018, 0.3624], ["K", "8f", 0.2178, 0.2899, 0.0736], ["Yb", "8f", 0.0141, 0.4903, 0.8775], ["Yb", "8f", 0.125, 0.0062, 0.4374], ["Yb", "8f", 0.2327, 0.0302, 0.2434], ["P", "8f", 0.0674, 0.2624, 0.4078], ["P", "8f", 0.0831, 0.2621, 0.9056], ["P", "8f", 0.1267, 0.4623, 0.69], ["P", "8f", 0.1697, 0.0006, 0.5947], ["P", "8f", 0.1773, 0.0278, 0.3362], ["S", "8f", 0.021, 0.1267, 0.3848], ["S", "8f", 0.0341, 0.1338, 0.8969], ["S", "8f", 0.0454, 0.356, 0.4604], ["S", "8f", 0.0503, 0.3509, 0.332], ["S", "8f", 0.0505, 0.3483, 0.8263], ["S", "8f", 0.0679, 0.3733, 0.6204], ["S", "8f", 0.0821, 0.4445, 0.2177], ["S", "8f", 0.0863, 0.3658, 0.9706], ["S", "8f", 0.0935, 0.0479, 0.5278], ["S", "8f", 0.0951, 0.0302, 0.3158], ["S", "8f", 0.1503, 0.2248, 0.4515], ["S", "8f", 0.1599, 0.2024, 0.9277], ["S", "8f", 0.163, 0.1311, 0.1393], ["S", "8f", 0.1736, 0.4496, 0.1634], ["S", "8f", 0.1819, 0.3695, 0.7601], ["S", "8f", 0.1911, 0.1003, 0.7954], ["S", "8f", 0.1958, 0.1628, 0.3013], ["S", "8f", 0.2087, 0.1166, 0.6585], ["S", "8f", 0.2154, 0.0325, 0.0523], ["S", "8f", 0.2264, 0.0249, 0.4279]]}}, "notes_on_the_results": {"notes": ["It was stopped before it finished."]}, "run_times": {"this_calculation": ["The learned potential PET-MAD, first guess at the structure, which DFT may not use (136 atoms): 44 s on 4 vCPUs (AMD EPYC).", "VASP, vdW-DF3-opt2 single point, unfinished, 2 runs (136 atoms, 3 k-points, spin-polarised, light settings): 10 h each on 32 vCPUs (AMD EPYC).", "Together these used 640 vCPU-hours."]}}